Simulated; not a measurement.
{"formula": "Ca2MnHfO6", "space_group": "P2_1/c", "property": "refractive index and optical absorption", "method": {"name": "r²SCAN+U by independent particles, moved to HSE06's gap, without excitons, local fields, phonons or spin–orbit coupling", "program": "dft", "known_error": "We have no test on magnets, and in our tests on 54 other crystals with direct gaps over 1.2 eV, it missed the refractive index measured below the gap by 3% on average."}, "notes": ["In a magnet one shift for all transitions is crude, and those within an ion's own shell, which colour many such crystals, are missing.", "The onsets share the error of HSE06's gap. In our tests on 44 magnetic insulators of 3d metals, HSE06 missed the measured gap, mostly an edge of absorption, by 0.7 eV on average, and was usually too wide.", "The remaining notes are on the crystal's structure and ground state.", "In our tests on oxides, the gap in r²SCAN with a U missed measured ones by 0.5 eV on average, and was about as often too wide as too narrow.", "r²SCAN+U can choose the wrong magnetic order, or give one to a crystal that really has none."], "caution": "The crystal's structure or ground state is in some doubt; see the notes after the results.", "values": {"refractive_index_at_long_wavelengths": 2.19, "electronic_permittivity": 4.77, "refractive_index_at_589_nm": 2.27, "refractive_index_at_589_nm_by_polarisation": {"at 18° from c": 2.27, "at 16° from a": 2.27, "along b": 2.28}, "birefringence_at_long_wavelengths": 0.011, "birefringence_at_589_nm": 0.015, "abbe_number": 17, "onset_of_direct_absorption_at_1_per_μm_eV": 3.74, "onset_above_band_gap_eV": 0.02, "onset_of_direct_absorption_at_10_per_μm_eV": 3.86, "direct_absorption_at_589_nm_per_μm": 0, "efficiency_of_an_ideal_solar_cell_0.5_μm_thick_by_direct_absorption_percent": 0.4}, "structure": {"cell": {"a": 5.414, "b": 5.51, "c": 9.392, "beta": 124.86}, "sites": [["Ca", "4e", 0.2388, 0.0438, 0.7489], ["Mn", "2a", 0, 0, 0], ["Hf", "2d", 0.5, 0, 0.5], ["O", "4e", 0.1525, 0.2178, 0.4564], ["O", "4e", 0.2385, 0.6993, 0.4566], ["O", "4e", 0.3222, 0.0228, 0.2394]], "relaxed_in": "r²SCAN+U (U = 1.7 eV on Mn)", "starting_structure": "a calculated one from the Alexandria database"}, "ground_state": {"method": "r²SCAN+U", "program": "dft", "energy_above_hull_meV_per_atom": 5, "magnetic_order": "antiferromagnetic"}, "notes_on_the_results": {"notes": ["Every transition is moved up by 1.07 eV, which makes the least direct gap 3.71 eV, as in HSE06. That is also its band gap.", "The transition across r²SCAN+U's least direct gap, at Γ, is weak: its Kane energy 2|p|²/m is 0.77 eV, as a mean over polarisations. That is summed over the 2 transitions within about 0.03 eV of the lowest. The first transition at that point whose mean Kane energy is 1 eV or more lies 0.10 eV higher.", "The polarisations' onsets lie close together: their spread, from where one reaches 1 per μm to where all do, is 0.07 eV.", "Up to 11 eV, the mean ε₂, smoothed, has 5 peaks, of which the lowest in energy and the most prominent are 3.8 at 4.2 eV, 4.9 at 5.2 eV, 6.0 at 8.2 eV and 4.0 at 9.7 eV.", "The remaining notes are on the crystal's structure and ground state.", "In rougher runs, whose k-points may differ, another magnetic order has nearly the lowest one's energy, and a gap in r²SCAN+U that is about 0.3 eV wider."]}, "run_times": {"this_property": ["HSE06 single point with band energies (20 atoms, 36 k-points, bands at 9 k-points, spin-polarised): 2.2 min on 16 vCPUs (AMD EPYC).", "r²SCAN+U single point with independent-particle optics, 2 runs (20 atoms, 200 k-points, spin-polarised): 89 s (1 k-point for the optics, 70 empty bands) and 33 min (94 empty bands) on 16 vCPUs (AMD EPYC).", "Together these used 9.8 vCPU-hours."]}}